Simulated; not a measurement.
{"series": "Core levels after a step on amorphous SiO₂ with 4.1 OH per nm²: Si(nPr)Cl₃ loses one Cl after another, the first as it arrives from the gas", "what_changes": "the number of ligands already lost", "about": "These values are gathered from the members' own records, and the series may have further members that aren't given here. A pair of members is compared in the methods that have both. The methods disagree on it if two put it in opposite orders, each by more than any stated margin, and it's otherwise too close to tell if one is within that margin. Signs are counted likewise. A percentage is null where the mean size is within the margin. Agreement between methods doesn't show that they're right.", "quantities": [{"quantity": "Si 2p3/2 binding energy from the clean face's vacuum level, in eV", "methods_and_checks": ["Plane-wave PAW DFT in VASP 6.6.1, as the difference of total energies with and without a core hole, corrected on a surface for the hole's periodic images. Each functional takes the same structure, which r²SCAN+rVV10 in our DFT code relaxed, mostly from a learned potential's proposal. Each element's binding energies are tied to one measured line, so the functionals' agreement on their size shows little, and it's their changes between members that test them. The runs have a frozen core, and on our test molecules r²SCAN's 2p shifts of Al, Si, P and S were on average 6 to 7% larger than all-electron PySCF's, by up to 0.6 eV, and some metals' were off by as large a share or more. A small shift whose initial- and final-state parts nearly cancel can be off by a larger one. A member with unlike atoms of an element gives the sort that its note names. Unless the quantity names an element, that atom can be of another element from one member to the next, as the one that binds comes first. Outside metals each face has its own zero, its vacuum level, so a change of binding energy between faces includes that of their potentials, and spectra wouldn't show it as it stands. Members can differ in their site and coverage, and their own records have the known errors."], "members": [{"member": "0", "note": "2p3/2 of Si in C3H7Cl2Si, bonded to C and 2 Cl, and to O of the surface; its sort is unchecked against measurements", "r²SCAN": 108.47, "HSE06": 108.54, "PBEsol": 108.28}, {"member": "1", "note": "2p3/2 of Si in C3H7ClSi, bonded to C and Cl, and to 2 O of the surface; its sort is unchecked against measurements", "r²SCAN": 108.5, "HSE06": 108.56, "PBEsol": 108.32}], "agreement": {"margin": 0.1, "all methods": {"on_each_member's_sign": {"agree": 2, "disagree": 0}, "on_each_pair's_order": {"agree": 0, "disagree": 0, "too_close_to_tell": 1}}, "HSE06 against r²SCAN": {"on_each_member's_sign": {"agree": 2, "disagree": 0}, "on_each_pair's_order": {"agree": 0, "disagree": 0, "too_close_to_tell": 1}, "mean_difference": 0.065, "mean_absolute_difference_as_percent_of_the_mean_size": 0.1, "mean_absolute_difference_in_changes_between_members_as_percent_of_their_mean_size": null}, "PBEsol against r²SCAN": {"on_each_member's_sign": {"agree": 2, "disagree": 0}, "on_each_pair's_order": {"agree": 0, "disagree": 0, "too_close_to_tell": 1}, "mean_difference": -0.185, "mean_absolute_difference_as_percent_of_the_mean_size": 0.2, "mean_absolute_difference_in_changes_between_members_as_percent_of_their_mean_size": null}}}, {"quantity": "Cl 2p3/2 binding energy from the clean face's vacuum level, in eV", "methods_and_checks": ["Plane-wave PAW DFT in VASP 6.6.1, as the difference of total energies with and without a core hole, corrected on a surface for the hole's periodic images. Each functional takes the same structure, which r²SCAN+rVV10 in our DFT code relaxed, mostly from a learned potential's proposal. Each element's binding energies are tied to one measured line, so the functionals' agreement on their size shows little, and it's their changes between members that test them. The runs have a frozen core, and on our test molecules r²SCAN's 2p shifts of Al, Si, P and S were on average 6 to 7% larger than all-electron PySCF's, by up to 0.6 eV, and some metals' were off by as large a share or more. A small shift whose initial- and final-state parts nearly cancel can be off by a larger one. A member with unlike atoms of an element gives the sort that its note names. Unless the quantity names an element, that atom can be of another element from one member to the next, as the one that binds comes first. Outside metals each face has its own zero, its vacuum level, so a change of binding energy between faces includes that of their potentials, and spectra wouldn't show it as it stands. Members can differ in their site and coverage, and their own records have the known errors."], "members": [{"member": "0", "note": "2p3/2 of Cl in C3H7Cl2Si, bonded to Si; its sort is unchecked against measurements", "r²SCAN": 205.78, "HSE06": 205.78, "PBEsol": 205.72}, {"member": "1", "note": "2p3/2 of Cl in C3H7ClSi, bonded to Si; its sort is unchecked against measurements", "r²SCAN": 206.01, "HSE06": 206.01, "PBEsol": 205.97}], "agreement": {"margin": 0.1, "all methods": {"on_each_member's_sign": {"agree": 2, "disagree": 0}, "on_each_pair's_order": {"agree": 1, "disagree": 0}}, "HSE06 against r²SCAN": {"on_each_member's_sign": {"agree": 2, "disagree": 0}, "on_each_pair's_order": {"agree": 1, "disagree": 0}, "mean_difference": 0.0, "mean_absolute_difference_as_percent_of_the_mean_size": 0.0, "mean_absolute_difference_in_changes_between_members_as_percent_of_their_mean_size": 0.0}, "PBEsol against r²SCAN": {"on_each_member's_sign": {"agree": 2, "disagree": 0}, "on_each_pair's_order": {"agree": 1, "disagree": 0}, "mean_difference": -0.05, "mean_absolute_difference_as_percent_of_the_mean_size": 0.0, "mean_absolute_difference_in_changes_between_members_as_percent_of_their_mean_size": 8.7}}}, {"quantity": "C 1s binding energy from the clean face's vacuum level, in eV", "methods_and_checks": ["Plane-wave PAW DFT in VASP 6.6.1, as the difference of total energies with and without a core hole, corrected on a surface for the hole's periodic images. Each functional takes the same structure, which r²SCAN+rVV10 in our DFT code relaxed, mostly from a learned potential's proposal. Each element's binding energies are tied to one measured line, so the functionals' agreement on their size shows little, and it's their changes between members that test them. The runs have a frozen core, and on our test molecules r²SCAN's 2p shifts of Al, Si, P and S were on average 6 to 7% larger than all-electron PySCF's, by up to 0.6 eV, and some metals' were off by as large a share or more. A small shift whose initial- and final-state parts nearly cancel can be off by a larger one. A member with unlike atoms of an element gives the sort that its note names. Unless the quantity names an element, that atom can be of another element from one member to the next, as the one that binds comes first. Outside metals each face has its own zero, its vacuum level, so a change of binding energy between faces includes that of their potentials, and spectra wouldn't show it as it stands. Members can differ in their site and coverage, and their own records have the known errors."], "members": [{"member": "0", "note": "1s of C in C3H7Cl2Si, bonded to 2 H, C and Si; its sort is unchecked against measurements", "r²SCAN": 290.08, "HSE06": 290.14, "PBEsol": 290.13}, {"member": "1", "note": "1s of C in C3H7ClSi, bonded to 2 H, C and Si; its sort is unchecked against measurements", "r²SCAN": 290.21, "HSE06": 290.27, "PBEsol": 290.27}], "agreement": {"margin": 0.1, "all methods": {"on_each_member's_sign": {"agree": 2, "disagree": 0}, "on_each_pair's_order": {"agree": 1, "disagree": 0}}, "HSE06 against r²SCAN": {"on_each_member's_sign": {"agree": 2, "disagree": 0}, "on_each_pair's_order": {"agree": 1, "disagree": 0}, "mean_difference": 0.06, "mean_absolute_difference_as_percent_of_the_mean_size": 0.0, "mean_absolute_difference_in_changes_between_members_as_percent_of_their_mean_size": 0.0}, "PBEsol against r²SCAN": {"on_each_member's_sign": {"agree": 2, "disagree": 0}, "on_each_pair's_order": {"agree": 1, "disagree": 0}, "mean_difference": 0.055, "mean_absolute_difference_as_percent_of_the_mean_size": 0.0, "mean_absolute_difference_in_changes_between_members_as_percent_of_their_mean_size": 7.7}}}, {"quantity": "shift from the substrate's own line, of a surface atom that the species has changed, in eV", "methods_and_checks": ["Plane-wave PAW DFT in VASP 6.6.1, as the difference of total energies with and without a core hole, corrected on a surface for the hole's periodic images. Each functional takes the same structure, which r²SCAN+rVV10 in our DFT code relaxed, mostly from a learned potential's proposal. Each element's binding energies are tied to one measured line, so the functionals' agreement on their size shows little, and it's their changes between members that test them. The runs have a frozen core, and on our test molecules r²SCAN's 2p shifts of Al, Si, P and S were on average 6 to 7% larger than all-electron PySCF's, by up to 0.6 eV, and some metals' were off by as large a share or more. A small shift whose initial- and final-state parts nearly cancel can be off by a larger one. A member with unlike atoms of an element gives the sort that its note names. Unless the quantity names an element, that atom can be of another element from one member to the next, as the one that binds comes first. Outside metals each face has its own zero, its vacuum level, so a change of binding energy between faces includes that of their potentials, and spectra wouldn't show it as it stands. Members can differ in their site and coverage, and their own records have the known errors."], "members": [{"member": "0", "note": "1s of surface O bonded to Si, and to Si of the species; its sort is unchecked against measurements", "r²SCAN": 0.01, "HSE06": 0.0, "PBEsol": 0.02}, {"member": "1", "note": "1s of surface O bonded to Si, and to Si of the species; its sort is unchecked against measurements", "r²SCAN": 0.07, "HSE06": 0.08, "PBEsol": 0.08}], "agreement": {"margin": 0.1, "all methods": {"on_each_member's_sign": {"agree": 0, "disagree": 0, "too_close_to_tell": 2}, "on_each_pair's_order": {"agree": 0, "disagree": 0, "too_close_to_tell": 1}}, "HSE06 against r²SCAN": {"on_each_member's_sign": {"agree": 0, "disagree": 0, "too_close_to_tell": 2}, "on_each_pair's_order": {"agree": 0, "disagree": 0, "too_close_to_tell": 1}, "mean_difference": 0.0, "mean_absolute_difference_as_percent_of_the_mean_size": null, "mean_absolute_difference_in_changes_between_members_as_percent_of_their_mean_size": null}, "PBEsol against r²SCAN": {"on_each_member's_sign": {"agree": 0, "disagree": 0, "too_close_to_tell": 2}, "on_each_pair's_order": {"agree": 0, "disagree": 0, "too_close_to_tell": 1}, "mean_difference": 0.01, "mean_absolute_difference_as_percent_of_the_mean_size": null, "mean_absolute_difference_in_changes_between_members_as_percent_of_their_mean_size": null}}}]}